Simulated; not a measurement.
{"formula": "Ge(SO3)2", "space_group": "P2_1/c", "property": "point defect", "of": {"defect": "Cl on O's site", "site": ["O", "4e", 0.3035, 0.7152, 0.5857]}, "method": {"name": "r²SCAN supercell at one k-point, searched from several starting structures in PBEsol, corrected for its size, and set against HSE06's band edges", "program": "VASP 6.6.1, with our DFT code for the band edges and the permittivity, and pydefect 0.10.1 for the correction"}, "notes": ["Charges from +1 to −1 were calculated, in a supercell of 72 atoms whose images lie 9.8 Å apart. There, at one mean-value k-point, away from Γ, VASP relaxed twelve defect structures with PBEsol, and then, with r²SCAN, the best at each charge that the defect held. A relaxation stops, often at its first step in the second functional, once it is predicted to gain under 4 meV more in the first or 8 meV in the second, and that gain is counted. One that runs out of steps may have up to 50 meV left. The size correction (after Kumagai and Oba) uses a static permittivity of 6.0 to 8.7 by axis. Of three sites it is on the one that is lowest at a charge of +1, by 0.27 and 0.29 eV in PBEsol. Its other charges were started only there, and on another site its levels may differ.", "The remaining notes are on the crystal's structure and ground state.", "The gap in r²SCAN is typically 20 to 30% too narrow, by our tests."], "caution": "Some of these results are doubtful; see the notes after them.", "structure": {"cell": {"a": 4.907, "b": 6.643, "c": 8.67, "beta": 123.88}, "sites": [["Ge", "2a", 0, 0, 0], ["S", "4e", 0.32, 0.1866, 0.8086], ["O", "4e", 0.206, 0.0934, 0.2457], ["O", "4e", 0.2771, 0.1717, 0.9733], ["O", "4e", 0.3035, 0.7152, 0.5857]], "relaxed_in": "r²SCAN", "starting_structure": "a guess, made by putting other elements into another crystal's structure, and relaxing or resizing it with learned potentials"}, "values": {"host_band_gap_eV": 5.07, "stable_charges": [1, 0, -1], "transition_levels": [{"charges": "+1/0", "above_valence_band_eV": 2.63, "below_conduction_band_eV": 2.44}, {"charges": "0/-1", "above_valence_band_eV": 4.07, "below_conduction_band_eV": 0.99}], "formation_energy_with_fermi_level_at_valence_band_top_eV": {"+1": -0.03, "0": 2.6, "-1": 6.68}, "formation_energy_with_fermi_level_in_mid_gap_eV": 2.51, "growth_for_these_energies": {"favours_the_defect": "most", "chemical_potentials_from_elements_at_0_K_eV": {"Cl": -1.2, "O": -1.63}, "in_equilibrium_with": ["the phases into which the crystal would decompose, in its place", "Cl₂ gas at 1000 K and 1 bar", "elemental S", "solid GeO₂ from the Materials Project", "solid Ge(SO₄)₂ from our own calculations"]}, "unpaired_electrons": {"+1": 0, "0": 1, "-1": 0}, "capture_of_a_carrier": {"charge_before": 0, "captures": "hole", "zero_phonon_line_eV": 2.63, "relaxation_energy_eV": 1.42, "mean_phonon_energy_meV": 53, "huang_rhys_factor": 26.9, "classical_barrier_to_nonradiative_capture_eV": 0.26, "emission_peak_if_radiative_eV": 1.21, "emission_width_at_300_K_eV": 0.73}}, "ground_state": {"method": "r²SCAN", "program": "our DFT code", "energy_above_hull_meV_per_atom": 32, "magnetic_order": "none"}, "notes_on_the_results": {"notes": ["Aligned by the mean electrostatic potential, HSE06's valence-band top lies 0.72 eV below r²SCAN's, and its conduction-band bottom 0.35 eV above r²SCAN's, whose gap is 4.00 eV with the supercell's settings. Unless it is said below, a deep level stays put while those edges move, so its depth changes by that edge's shift.", "At a charge of +1, it has 1 S at 2.13 Å and 1 Ge at 2.44 Å, where O had 1 S at 1.55 Å and 1 Ge at 1.89 Å, and lies 0.6 Å off the site. At a charge of 0, with one unpaired electron and 59% of the atoms' spin on one S, it has 1 Ge at 2.21 Å, where O had 1 S at 1.55 Å and 1 Ge at 1.89 Å (of which 1 S is now 2.70 Å away), and lies 0.7 Å off the site. At a charge of −1, it has 1 Ge at 2.14 Å, where O had 1 S at 1.55 Å and 1 Ge at 1.89 Å (of which 1 S is now 2.91 Å away), and lies 0.6 Å off the site, and one S atom has moved 0.9 Å away from the defect's site.", "These energies put the crystal 32 meV per atom above its competing phases of other formulas, so it is taken as level with them, which narrows the chemical potentials' range or fixes them.", "At a charge of 0 the defect can capture a hole from the valence-band top, which frees 2.63 eV. The atoms then move, by 3.7 amu^½ Å in mass-weighted distance, and give 1.42 eV to phonons, so the emission peaks at 1.21 eV. Of that relaxation, 0.29 eV is the correction for the cell's size, mostly for the ions' polarisation beyond it. The motion and its forces are only those within the cell. By the forces that set off that motion, the phonons' mean energy is 53 meV, and so the Huang–Rhys factor is 27. That makes the band 0.64 eV wide at half its height in the cold, and 0.73 eV at 300 K. The two states' parabolas cross 0.26 eV up, which is the classical barrier to capture without light. Any error in HSE06's gap passes into these energies. Stiff modes rule the phonons' mean energy, so the Huang–Rhys factor is a lower bound. The hole is taken from its band's edge, though by this method it first traps itself in this crystal, by 1.32 eV, which would lower the zero-phonon line by as much. In our tests in GaN, this method's emission peaks were 0.15 to 0.9 eV too low.", "Cl₂ and O₂ are taken as no richer than at 1000 K and 1 bar, and all else is at 0 K. With the Fermi level less than 0.03 eV above the valence-band top its energy is below zero, so it would form until it had pushed the Fermi level back.", "Only the nearest neighbours are listed, so longer bonds may be left out. HSE06 often makes so wide a gap too narrow, by a few tenths of an eV or, in the widest, by over 2 eV, so levels may lie further from one edge or both than is given, and one just inside the true gap may be missed. The edges' error also passes into the formation energies of charged states, and of those with a shallow or localised carrier."], "on_the_method": {"known_error": "Twenty donors' levels were 0.15 eV from measured ones on average, but the seven deeper than 0.1 eV were 0.4 off and the worst 1.4; formation energies were 0.5 eV off for Schottky and Frenkel pairs, nearly all in halides, and a like calculation of neutral oxygen vacancies was 0.8 eV off."}}, "run_times": {"this_property": ["Our DFT code, r²SCAN single point (18 atoms, 48 k-points): 13 s on 4 vCPUs (Intel Xeon).", "Our DFT code, HSE06 single point with band energies (18 atoms, 24 k-points, bands at 1 k-point): 39 s on 16 vCPUs (AMD EPYC).", "Our DFT code, r²SCAN single point with band energies (18 atoms, 72 k-points, bands at 4 k-points): 13 s on 4 vCPUs (AMD EPYC).", "Our DFT code, r²SCAN DFPT Γ-point phonons, permittivity and Born charges with their ground state (18 atoms, 48 k-points, further k-points of its own for the field's response): 35 s on 16 vCPUs (AMD EPYC).", "pydefect, finite-size charge corrections, 13 runs: 2 to 3 s each on 4 vCPUs, summing to 32 s.", "Its runs, timed or not, include those on the perfect crystal, and any on an element, but not those behind its hull of competing phases."]}}